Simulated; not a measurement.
{"film": "amorphous InGaZnO₄ (cooled at 3 K/ps)", "defect": "one added H", "series": "Added H atoms in amorphous InGaZnO₄ (cooled at 3 K/ps), from site to site", "method": "Plane-wave PAW DFT in our DFT code, at the one k-point (¼, ¼, ¼) and at the film's own fixed lattice. r²SCAN found the structures, with the middle of a smooth cutoff at 330 eV in the searches and then at 540 eV. HSE06, DD-PBE0 and HISS are single points at those structures, at 510 eV. DD-PBE0 has 1/ε∞ = 0.275 of exact exchange, by the film's calculated ε∞, and HISS is a double range-separated hybrid. An even number of electrons was relaxed without spin, and then tested for a lower magnetic state in r²SCAN, but in the hybrids only at saddles with a narrow gap. \"HSE06, relaxed\" is no single point, but has each structure converged again in HSE06. At each charge DFT relaxed starting structures about the site, and for a full shell that stayed there a learned potential proposed more. The lowest form at the site was taken, which needn't be the lowest in the cell. Where hops were searched, it then settled, step by step, into any lower minimum that it reaches with its electrons kept, either over less than 0.2 eV or, if that minimum is no hop away, by a way no higher than its lowest hop. Values are for the settled form unless they say otherwise. H was searched throughout one sphere, of radius 3.5 Å about an O, so its forms lie at different places. At +1 it's a hydroxyl. At −1 it was searched as H⁻ on metal, and separately as a hydroxyl beside two electrons that metals trap within 4.2 Å of the H, and a level takes the lower of those in each method unless it says otherwise. That second search mostly began by drawing two metals together as the O between them made way. It had no learned potential, hops or settling, so how fast its form arises is unknown, and charge 0 wasn't started from it. A hop moves an O or H by over 1.5 Å to another site, or changes what an H is bonded to. It keeps any trapped electrons at every minimum and saddle on its way, and in r²SCAN has a barrier back of at least 0.15 eV. Its barrier is r²SCAN's highest saddle over the start, with no zero-point energy or correction for images. Where it has several, those within 0.1 eV of that one were tested too, and some lower ones, as where its prefactor is large. Its rate adds the waiting time over any of them that lengthens the wait by a quarter or more in some method. An untested one may still be the slowest. A rate is along that one way, and counts no time in any minimum but the start. A hop's end may fall further. A single hop may be undone, so these aren't the activation energies of diffusion. Climbing-image nudged elastic bands (NEBs) ran towards the likeliest neighbouring minima. A saddle was sought at each hump, and any that converged was relaxed down both sides, until saddles, or NEBs with no hump, joined the two ends, or a few rounds had run. The lowest hops found are given, with each sort of end in turn. Rates are from harmonic transition-state theory with quantum modes and no thermal expansion, times Skodje and Truhlar's tunnelling factor for a parabolic barrier. A prefactor is one saddle's rate divided by exp(−barrier/kT), so it includes the zero-point energy, which the barrier leaves out. Every method's rate has r²SCAN's prefactor, in which any other mode within 15 cm⁻¹ of zero counts as 15. The modes are the whole cell's, at the lower cutoff. Structures and charges are r²SCAN's. In, Ga and Zn count as bonded to O within 2.65, 2.35 and 2.5 Å, and to H within 2.45, 2.2 and 2.25. A bond to O is broken or made if it passes that by 0.15 Å on both sides. Coordinates are in Å from the O, the vacant site, the H or the middle of two H.", "film's_making": "The film is modelled by 8 cubic, periodic and stoichiometric cells of 168 atoms, with no surface and no hydrogen of their own. A learned potential cooled each from a melt, at 3 K/ps from 1,900 to 700 K, at no pressure. r²SCAN relaxed the cells to zero pressure, though a cube keeps a shear stress of about 1 GPa, and aged them: it put a vacancy (neutral, and +2) or a proton at each O, or a hydride beside each metal atom, relaxed, undid that and relaxed again, and kept any form that was over 0.04 eV lower with no O–O or metal–metal bond. A wider search can still find lower ones. A sputtered or ALD film isn't made so, and its structure may differ.", "known_errors": "At 34 sites r²SCAN's search was repeated with twice the effort and another seed. Of their 50 lowest barriers, 37 stayed within 0.05 eV. The rest moved by a median of 24%, and three several-fold, mostly as the defect began in another form. At the full cutoff and with opposite finite differences, 12 hops' r²SCAN prefactors moved by 0.08 of a decade (root mean square; 20%), but the harmonic approximation itself wasn't tested. Converged again in cells eight times as large, in r²SCAN at the lower cutoff, 61 barriers moved by 0.10 eV (root mean square; 12% of their mean), and most where the defect rearranges the film widely. Nine more had saddles whose filled level lay over r²SCAN's conduction edge or within 0.3 eV of it, and at least four of those ionised. Even with their electrons kept at the defect, the nine fell by 25% on average (17% in HSE06 at those structures), and two by over 75%. At the same structures, 31 r²SCAN barriers differed in VASP by 0.05 eV (root mean square; 6%). Against the RPA at the same structures, 36 barriers of defects with H were on average 12% lower in r²SCAN, and 7 to 8% in HSE06 and DD-PBE0, while HISS's scattered by 12%. For 24 of bare vacancies, the root mean square difference was 5% in HSE06 and DD-PBE0, 10% in r²SCAN and 14% in HISS. ", "lab_check": "We found no measurement of single hops in a film, or of H⁻'s, so only H⁺'s long-range diffusion was tested. For H⁺ in crystalline In₂O₃, HSE06's diffusivity at 450 °C was 6 times the measured one, within our bar of 30 times, but its activation energy was 44% (0.21 eV) too high, which misses our bar of 25%. In amorphous InGaZnO₄, HSE06's diffusivity (a geometric mean of eight cells) was off from four measured ones by a factor of 12 (from the logarithms' root mean square), within the bar of 30, being about 12 times too low at 100 °C and 19 times too high at 400. Its activation energy was 54% (0.44 eV) over the slope through those four, which misses the bar of 25%, and the other methods' were 46 to 68% over. The search was widened after the first comparison, in which HSE06 had a factor of 14 and 61%. The four are from one study, by way of a later paper's figure, of films rich in H whose ratio we took to be 1:1:1, and don't lie on one line: deuterium's slope up to 200 °C is 0.89 eV, and H's from 300 °C is 1.29. In crystalline ZnO, where we set no bar as measured slopes disagree, HSE06's diffusivity at 300 °C was about 85 times two measured ones, which traps may lower. Models of films' anneals and transistors' drift that were built on like calculations have missed their tests against measurements.", "cell": {"atoms": "In24 Ga24 Zn24 O96", "side_Å": 12.8, "film's_density_g/cm³": 5.88}, "site": "cell 8, site 166, an O that was chosen at random, apart from its cell's others", "charges": [{"charge": "+1", "start": {"hydrogen_is": "a hydroxyl", "hydrogen": [{"nearest_O_Å": 0.997, "next_O_Å": 1.7, "between_those_O_Å": 2.69, "nearest_O's_metals": "Ga at 1.88 Å (4 O), In at 2.18 Å (6 O)", "Bader_charge_e": 0.62}]}, "search": "32 relaxations at neighbouring places, 45 NEBs and 56 saddles", "hops": [{"hop": "the proton moves to another O", "saddles_on_the_way": 2, "H_moves_Å": [2.34], "film's_change": {"furthest_move": "In by 0.75 Å", "move_over_0.5_Å": "1 In and 2 O", "bonds_broken": "1 In–O", "bonds_made": "2 In–O"}, "saddle": {"its_unstable_mode_moves_most": "H", "hydrogen": [{"nearest_O_Å": 1.208, "next_O_Å": 1.26, "between_those_O_Å": 2.47, "nearest_O's_metals": "Ga at 1.89 Å (4 O), In at 2.09 Å (6 O), In at 2.57 Å (6 O)", "Bader_charge_e": 0.61}], "atoms_within_3.5_Å_of_the_moving_H_xyz": "H 0.00 0.00 0.00; O 0.49 -0.45 -1.01; O -0.42 0.55 1.05; Ga 1.05 1.55 1.43; Ga 2.35 -0.39 -0.68; In -0.34 -2.37 -1.16; O -0.98 -2.31 1.01; In -1.28 0.97 -2.22; O 2.45 1.22 0.19; O -2.04 -0.96 -1.83; In -1.52 -0.83 2.36; O 0.30 2.19 -2.06; Zn 0.94 -2.31 1.84; O 2.50 -1.80 0.50; O -2.21 2.37 -0.57; Zn -2.68 1.52 1.16; O -3.19 -0.44 1.01; O 0.94 -0.97 3.16", "imaginary_wavenumber_cm⁻¹": 858}, "end": {"hydrogen_is": "a hydroxyl", "hydrogen": [{"nearest_O_Å": 0.984, "next_O_Å": 1.96, "between_those_O_Å": 2.91, "nearest_O's_metals": "Ga at 1.85 Å (4 O), In at 2.32 Å (5 O), Zn at 2.45 Å (5 O)", "Bader_charge_e": 0.6}]}, "end_over_the_start_eV": {"r²SCAN": 0.17, "HSE06": 0.19, "DD-PBE0": 0.2, "HISS": 0.21, "HSE06, relaxed": 0.2}, "barrier_eV": {"r²SCAN": 0.41, "HSE06": 0.45, "DD-PBE0": 0.47, "HISS": 0.55, "HSE06, relaxed": 0.45}, "barrier's_range_across_methods": {"eV": 0.14, "percent_of_their_mean": 31}, "zero-point_change_eV": -0.13, "other_saddles_that_slow_it": [{"over_r²SCAN's_highest_eV": {"r²SCAN": -0.11, "HSE06": -0.12, "DD-PBE0": -0.13, "HISS": -0.18}, "imaginary_wavenumber_cm⁻¹": 156, "zero-point_change_eV": -0.02, "prefactor_THz": {"100 °C": 8.9, "250 °C": 9.5, "400 °C": 10.0}}], "rates": {"100 °C": {"prefactor_THz": 260.0, "log10_of_the_rate_per_second": {"r²SCAN": 8.6, "HSE06": 8.1, "DD-PBE0": 7.9, "HISS": 6.9, "HSE06, relaxed": 8.1}, "range_in_decades": 1.7, "H's_rate_over_D's": 1.8}, "250 °C": {"prefactor_THz": 99.0, "log10_of_the_rate_per_second": {"r²SCAN": 9.8, "HSE06": 9.4, "DD-PBE0": 9.3, "HISS": 8.6, "HSE06, relaxed": 9.4}, "range_in_decades": 1.1, "H's_rate_over_D's": 1.6}, "400 °C": {"prefactor_THz": 60.0, "log10_of_the_rate_per_second": {"r²SCAN": 10.4, "HSE06": 10.2, "DD-PBE0": 10.1, "HISS": 9.6, "HSE06, relaxed": 10.2}, "range_in_decades": 0.9, "H's_rate_over_D's": 1.5}}, "notes": ["Its rates, and H's over D's (in r²SCAN), count the other saddle given too, while the barrier and the prefactor beside them are those of r²SCAN's highest alone. A height over it is from single points at both saddles, as the search left them, with spin tested only at a narrow gap. Relaxed HSE06 takes HSE06's."]}, {"hop": "the proton moves to another O", "saddles_on_the_way": 4, "at_the_highest": "a rearrangement on the way", "H_moves_Å": [2.39], "film's_change": {"furthest_move": "Ga by 1.22 Å", "move_over_0.5_Å": "1 Ga, 3 O, 1 In and 1 Zn", "bonds_broken": "1 In–O, 2 Ga–O and 2 Zn–O", "bonds_made": "1 In–O, 1 Ga–O and 2 Zn–O"}, "saddle": {"its_unstable_mode_moves_most": "Ga", "hydrogen": [{"nearest_O_Å": 1.009, "next_O_Å": 1.63, "between_those_O_Å": 2.61, "nearest_O's_metals": "Ga at 1.88 Å (4 O), Ga at 2.08 Å (5 O)", "Bader_charge_e": 0.61}], "moving_O's_metals": "Ga at 1.89 Å (4 O), In at 2.11 Å (5 O), Zn at 2.11 Å (5 O), In at 2.22 Å (5 O)", "atoms_within_3.5_Å_of_the_moving_O_xyz": "O 0.00 0.00 0.00; Ga 1.50 0.71 -0.91; In -0.84 -1.29 1.45; Zn -0.69 1.71 1.03; In -1.24 -0.26 -1.83; O 1.06 2.31 -0.15; O -1.95 -1.65 -0.38; O 0.60 0.55 -2.52; O -0.93 0.40 2.70; Zn 2.06 -2.04 -0.24; O 0.88 -2.47 1.48; O 2.96 -0.41 -1.06; O -2.57 1.89 0.37; O 0.76 -2.77 -1.48", "imaginary_wavenumber_cm⁻¹": 87}, "end": {"hydrogen_is": "a hydroxyl", "hydrogen": [{"nearest_O_Å": 0.972, "next_O_Å": 2.32, "between_those_O_Å": 3.29, "nearest_O's_metals": "Ga at 1.87 Å (4 O), Ga at 2.04 Å (5 O)", "Bader_charge_e": 0.58}]}, "end_over_the_start_eV": {"r²SCAN": 0.55, "HSE06": 0.61, "DD-PBE0": 0.61, "HISS": 0.61, "HSE06, relaxed": 0.61}, "barrier_eV": {"r²SCAN": 0.72, "HSE06": 0.78, "DD-PBE0": 0.79, "HISS": 0.87, "HSE06, relaxed": 0.78}, "barrier's_range_across_methods": {"eV": 0.15, "percent_of_their_mean": 20}, "zero-point_change_eV": -0.03, "rates": {"100 °C": {"prefactor_THz": 5.4, "log10_of_the_rate_per_second": {"r²SCAN": 3.0, "HSE06": 2.2, "DD-PBE0": 2.0, "HISS": 1.0, "HSE06, relaxed": 2.3}, "range_in_decades": 2.1, "H's_rate_over_D's": 1.0}, "250 °C": {"prefactor_THz": 4.9, "log10_of_the_rate_per_second": {"r²SCAN": 5.8, "HSE06": 5.2, "DD-PBE0": 5.1, "HISS": 4.3, "HSE06, relaxed": 5.2}, "range_in_decades": 1.5, "H's_rate_over_D's": 1.0}, "400 °C": {"prefactor_THz": 4.7, "log10_of_the_rate_per_second": {"r²SCAN": 7.3, "HSE06": 6.9, "DD-PBE0": 6.7, "HISS": 6.1, "HSE06, relaxed": 6.9}, "range_in_decades": 1.2, "H's_rate_over_D's": 1.0}}}, {"hop": "the proton moves to another O", "saddles_on_the_way": 4, "at_the_highest": "H turns on its O", "H_moves_Å": [2.58], "film's_change": {"furthest_move": "In by 1.51 Å", "move_over_0.5_Å": "1 In and 1 O", "bonds_broken": "2 In–O", "bonds_made": "2 In–O"}, "saddle": {"its_unstable_mode_moves_most": "H", "hydrogen": [{"nearest_O_Å": 0.973, "next_O_Å": 1.94, "between_those_O_Å": 2.67, "nearest_O's_metals": "In at 2.16 Å (5 O), In at 2.22 Å (6 O), In at 2.54 Å (6 O)", "Bader_charge_e": 0.57}], "atoms_within_3.5_Å_of_the_moving_H_xyz": "H 0.00 0.00 0.00; O -0.65 0.70 -0.20; O -0.29 -1.85 0.52; In -1.96 -0.57 0.96; O 1.35 -0.05 2.01; In 0.77 1.80 -1.50; Ga 1.42 -1.71 1.23; O 2.39 1.42 -0.04; Ga 1.53 1.88 1.59; O 0.44 3.02 0.39; In -1.52 2.57 1.28; O 2.58 -2.08 -0.22; O 1.89 0.43 -2.75; Ga 0.04 0.28 3.37; Zn 2.32 -1.36 -2.07; O -0.08 2.01 2.74; O -0.81 1.42 -3.01; O -1.53 -0.57 3.07; O -1.91 -1.45 -2.53", "imaginary_wavenumber_cm⁻¹": 282}, "end": {"hydrogen_is": "a hydroxyl", "hydrogen": [{"nearest_O_Å": 0.981, "next_O_Å": 2.08, "between_those_O_Å": 3.03, "nearest_O's_metals": "In at 2.13 Å (5 O), In at 2.29 Å (6 O), In at 2.34 Å (6 O)", "Bader_charge_e": 0.6}]}, "end_over_the_start_eV": {"r²SCAN": 0.26, "HSE06": 0.24, "DD-PBE0": 0.24, "HISS": 0.22, "HSE06, relaxed": 0.24}, "barrier_eV": {"r²SCAN": 0.75, "HSE06": 0.74, "DD-PBE0": 0.73, "HISS": 0.73, "HSE06, relaxed": 0.74}, "barrier's_range_across_methods": {"eV": 0.02, "percent_of_their_mean": 3}, "zero-point_change_eV": -0.02, "other_saddles_that_slow_it": [{"over_r²SCAN's_highest_eV": {"r²SCAN": -0.02, "HSE06": 0.03, "DD-PBE0": 0.04, "HISS": 0.12}, "imaginary_wavenumber_cm⁻¹": 74, "zero-point_change_eV": -0.01, "prefactor_THz": {"100 °C": 6.6, "250 °C": 6.9, "400 °C": 7.0}}], "rates": {"100 °C": {"prefactor_THz": 68.0, "log10_of_the_rate_per_second": {"r²SCAN": 2.9, "HSE06": 2.5, "DD-PBE0": 2.3, "HISS": 1.4, "HSE06, relaxed": 2.5}, "range_in_decades": 1.5, "H's_rate_over_D's": 1.0}, "250 °C": {"prefactor_THz": 73.0, "log10_of_the_rate_per_second": {"r²SCAN": 5.8, "HSE06": 5.4, "DD-PBE0": 5.3, "HISS": 4.7, "HSE06, relaxed": 5.4}, "range_in_decades": 1.1, "H's_rate_over_D's": 1.0}, "400 °C": {"prefactor_THz": 78.0, "log10_of_the_rate_per_second": {"r²SCAN": 7.3, "HSE06": 7.1, "DD-PBE0": 7.0, "HISS": 6.5, "HSE06, relaxed": 7.1}, "range_in_decades": 0.8, "H's_rate_over_D's": 1.0}}, "notes": ["Its rates, and H's over D's (in r²SCAN), count the other saddle given too, while the barrier and the prefactor beside them are those of r²SCAN's highest alone. A height over it is from single points at both saddles, as the search left them, with spin tested only at a narrow gap. Relaxed HSE06 takes HSE06's."]}], "notes": ["It also shifts to and from a neighbouring place, over less than 0.2 eV and with too low a barrier back to count as a hop."]}, {"charge": "−1", "start": {"hydrogen_is": "H on metal", "hydrogen": [{"nearest_O_Å": 2.665, "its_metals": "In at 1.90 Å (5 O), Zn at 1.92 Å (4 O)", "Bader_charge_e": -0.46}]}, "search": "22 relaxations at neighbouring places, 20 NEBs and 16 saddles", "ionising": "It can give electrons to the conduction band, as it becomes a hydroxyl. In r²SCAN the lowest such way found has its top 1.27 eV over the start. That is only an upper bound, and has no rate, since the band lies well over its true edge at this k-point.", "hops": [{"hop": "H moves among the metals", "saddles_on_the_way": 2, "H_moves_Å": [4.15], "film's_change": {"furthest_move": "O by 1.89 Å", "move_over_0.5_Å": "3 O", "bonds_broken": "2 In–O, 2 Ga–O and 1 Zn–O", "bonds_made": "2 In–O and 2 Zn–O"}, "saddle": {"its_unstable_mode_moves_most": "H", "hydrogen": [{"nearest_O_Å": 2.468, "its_metals": "Ga at 1.80 Å (4 O), Zn at 1.98 Å (5 O)", "Bader_charge_e": -0.48}], "atoms_within_3.5_Å_of_the_moving_H_xyz": "H 0.00 0.00 0.00; Ga -0.15 0.98 1.50; Zn -0.51 -1.65 -0.96; O -1.66 1.76 0.49; O 1.38 0.14 2.17; O -0.58 -2.50 1.04; In -1.03 2.37 -1.29; Zn 0.64 -1.66 2.29; In -2.89 0.12 0.71; O -2.59 -1.14 -0.95; O -1.58 0.28 2.52; O 1.30 -2.61 -0.97; O 0.93 2.11 -2.08; O -0.23 -1.04 -2.93; O 2.92 -0.15 -1.51; In 1.48 0.28 -3.05", "imaginary_wavenumber_cm⁻¹": 74}, "end": {"hydrogen_is": "H on metal", "hydrogen": [{"nearest_O_Å": 2.342, "its_metals": "Ga at 1.68 Å (4 O), In at 2.05 Å (5 O)", "Bader_charge_e": -0.49}]}, "end_over_the_start_eV": {"r²SCAN": 0.38, "HSE06": 0.33, "DD-PBE0": 0.32, "HISS": 0.24, "HSE06, relaxed": 0.33}, "barrier_eV": {"r²SCAN": 0.98, "HSE06": 0.98, "DD-PBE0": 0.98, "HISS": 0.96, "HSE06, relaxed": 0.98}, "barrier's_range_across_methods": {"eV": 0.02, "percent_of_their_mean": 2}, "zero-point_change_eV": -0.01, "other_saddles_that_slow_it": [{"over_r²SCAN's_highest_eV": {"r²SCAN": -0.07, "HSE06": -0.1, "DD-PBE0": -0.1, "HISS": -0.14}, "imaginary_wavenumber_cm⁻¹": 41, "zero-point_change_eV": 0.01, "prefactor_THz": {"100 °C": 21.0, "250 °C": 27.0, "400 °C": 30.0}}], "rates": {"100 °C": {"prefactor_THz": 35.0, "log10_of_the_rate_per_second": {"r²SCAN": 0.2, "HSE06": 0.3, "DD-PBE0": 0.3, "HISS": 0.6, "HSE06, relaxed": 0.3}, "range_in_decades": 0.4, "H's_rate_over_D's": 1.0}, "250 °C": {"prefactor_THz": 37.0, "log10_of_the_rate_per_second": {"r²SCAN": 4.0, "HSE06": 4.1, "DD-PBE0": 4.1, "HISS": 4.3, "HSE06, relaxed": 4.1}, "range_in_decades": 0.3, "H's_rate_over_D's": 1.0}, "400 °C": {"prefactor_THz": 38.0, "log10_of_the_rate_per_second": {"r²SCAN": 6.1, "HSE06": 6.2, "DD-PBE0": 6.2, "HISS": 6.3, "HSE06, relaxed": 6.2}, "range_in_decades": 0.3, "H's_rate_over_D's": 1.0}}, "notes": ["Its rates, and H's over D's (in r²SCAN), count the other saddle given too, while the barrier and the prefactor beside them are those of r²SCAN's highest alone. A height over it is from single points at both saddles, as the search left them, with spin tested only at a narrow gap. Relaxed HSE06 takes HSE06's."]}, {"hop": "from H on metal to a hydroxyl", "saddles_on_the_way": 1, "H_moves_Å": [4.31], "film's_change": {"furthest_move": "O by 0.90 Å", "move_over_0.5_Å": "1 O and 1 In", "bonds_broken": "2 In–O"}, "saddle": {"its_unstable_mode_moves_most": "H", "hydrogen": [{"nearest_O_Å": 1.519, "its_metals": "In at 1.73 Å (4 O), In at 2.19 Å (5 O)", "Bader_charge_e": -0.08}], "atoms_within_3.5_Å_of_the_moving_H_xyz": "H 0.00 0.00 0.00; O 0.83 -0.36 -1.22; In 0.06 1.61 0.64; In -0.84 -1.46 -1.40; O 2.03 1.93 -0.42; O -0.22 -1.27 2.58; O 1.66 1.15 2.09; Ga 1.46 -0.65 2.50; O -2.79 -1.11 -0.41; O 2.64 -1.07 1.08; O -0.89 2.65 -1.29; Ga 3.10 0.78 0.72; In 2.28 0.62 -2.32; Zn -2.17 -0.84 2.41; O 1.39 -3.04 -0.87", "imaginary_wavenumber_cm⁻¹": 1136}, "end": {"hydrogen_is": "a hydroxyl", "hydrogen": [{"nearest_O_Å": 1.018, "next_O_Å": 1.49, "between_those_O_Å": 2.49, "nearest_O's_metals": "In at 2.11 Å (6 O), In at 2.13 Å (4 O)", "Bader_charge_e": 0.63}], "trapped_electrons": {"of_the_highest_filled_level": "In with 4 O has 25% (and gains 0.79 e), In with 4 O has 12% (and gains 0.34 e)", "closest_of_those_metals": "In–In at 2.89 Å, against 3.24 in the perfect film"}}, "end_over_the_start_eV": {"r²SCAN": -0.07, "HSE06": -0.21, "DD-PBE0": -0.19, "HISS": -0.12, "HSE06, relaxed": -0.21}, "barrier_eV": {"r²SCAN": 2.06, "HSE06": 2.12, "DD-PBE0": 2.16, "HISS": 2.33, "HSE06, relaxed": 2.12}, "barrier's_range_across_methods": {"eV": 0.27, "percent_of_their_mean": 12}, "zero-point_change_eV": -0.04, "rates": {"100 °C": {"prefactor_THz": 200.0, "log10_of_the_rate_per_second": {"r²SCAN": -13.5, "HSE06": -14.3, "DD-PBE0": -14.9, "HISS": -17.1, "HSE06, relaxed": -14.3}, "range_in_decades": 3.6, "H's_rate_over_D's": 2.2}, "250 °C": {"prefactor_THz": 120.0, "log10_of_the_rate_per_second": {"r²SCAN": -5.8, "HSE06": -6.3, "DD-PBE0": -6.7, "HISS": -8.3, "HSE06, relaxed": -6.3}, "range_in_decades": 2.6, "H's_rate_over_D's": 1.6}, "400 °C": {"prefactor_THz": 100.0, "log10_of_the_rate_per_second": {"r²SCAN": -1.4, "HSE06": -1.8, "DD-PBE0": -2.2, "HISS": -3.4, "HSE06, relaxed": -1.8}, "range_in_decades": 2.0, "H's_rate_over_D's": 1.5}}}]}], "note_on_the_runs": "A run of rough relaxations has up to four, with the time of all and the steps of the longest.", "run_times": ["rough r²SCAN relaxations of a search, in our DFT code, 16 runs (169 atoms): 96 to 594 s each on 8 vCPUs (AMD EPYC, Intel Xeon).", "rough r²SCAN bands, with their saddles and descents, in our DFT code, 65 runs (169 atoms): 141 to 1,713 s each on 8 vCPUs (AMD EPYC, Intel Xeon).", "r²SCAN saddle search and single point, in our DFT code, 6 runs (169 atoms): 272 to 350 s each on 8 vCPUs (AMD EPYC).", "single points in HSE06, DD-PBE0, HISS, with the search for lower states, in our DFT code, 10 runs (169 atoms): 37 to 57 s each on one H200.", "HSE06 saddle search and single point, in our DFT code, 5 runs (169 atoms): 28 to 40 s each on one H200.", "r²SCAN relaxation and single point, in our DFT code, 5 runs (169 atoms): 213 to 290 s each on 8 vCPUs (AMD EPYC).", "HSE06 relaxation and single point, in our DFT code, 4 runs (169 atoms): 25 to 32 s each on one H200.", "the whole cell's rough r²SCAN force constants, by finite differences, in our DFT code, 7 runs (169 atoms): 158 to 206 s each on one H200.", "HSE06 relaxation and single point, in our DFT code (169 atoms): 21 s on one H100.", "the whole cell's rough r²SCAN force constants, by finite differences, in our DFT code, 3 runs (169 atoms): 186 to 215 s each on one H100.", "single points in r²SCAN, HSE06, DD-PBE0, HISS, with the search for lower states, in our DFT code, 6 runs (169 atoms): 41 to 82 s each on one H100."]}